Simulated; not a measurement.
{"formula": "C14H20N2O", "space_group": "P-1", "property": "band gap", "method": {"name": "HSE06, without phonons or spin–orbit coupling, but for the values that name the coupling", "program": "dft", "known_error": "In our tests on crystals of molecules or rare-gas atoms, HSE06's gap was 2 to 4.6 eV narrower than our G₀W₀'s and 3.8 narrower than one measured band gap, though 0.3 above one edge of absorption."}, "notes": ["Coordinates of k are in the reciprocal axes of the conventional cell."], "values": {"band_gap_eV": 5.23, "gap_type": "indirect", "valence_top_at": "Γ", "conduction_bottom_at": "zone-boundary point k = (0.5, 0, 0.5)", "least_direct_gap_eV": 5.33, "least_direct_gap_at": "zone-boundary point k = (0.5, 0, 0.5)", "band_gap_with_spin_orbit_eV": 5.23}, "structure": {"cell": {"a": 6.371, "b": 9.823, "c": 9.659, "alpha": 85.7, "beta": 71.44, "gamma": 80.37}, "sites": [["C", "2i", 0, 0.2009, 0.2666], ["C", "2i", 0.0143, 0.6828, 0.8472], ["C", "2i", 0.0538, 0.274, 0.3863], ["C", "2i", 0.0508, 0.4252, 0.3299], ["C", "2i", 0.092, 0.8605, 0.1684], ["C", "2i", 0.1349, 0.9475, 0.2785], ["C", "2i", 0.1543, 0.4074, 0.1644], ["C", "2i", 0.1952, 0.5167, 0.6554], ["C", "2i", 0.2375, 0.5879, 0.7807], ["C", "2i", 0.283, 0.2008, 0.3844], ["C", "2i", 0.3255, 0.7883, 0.0846], ["C", "2i", 0.3549, 0.8732, 0.3049], ["C", "2i", 0.4355, 0.7487, 0.2044], ["C", "2i", 0.4895, 0.0159, 0.7347], ["H", "2i", -0.0146, 0.7844, 0.2274], ["H", "2i", 0.0095, 0.2785, 0.0451], ["H", "2i", -0.0056, 0.9606, 0.3807], ["H", "2i", 0.0061, 0.9237, 0.099], ["H", "2i", 0.0614, 0.7327, 0.503], ["H", "2i", 0.1331, 0.485, 0.3818], ["H", "2i", 0.1567, 0.8419, 0.6938], ["H", "2i", 0.1424, 0.5057, 0.1042], ["H", "2i", 0.2196, 0.4043, 0.6675], ["H", "2i", 0.2717, 0.5118, 0.8622], ["H", "2i", 0.3082, 0.5414, 0.5483], ["H", "2i", 0.3278, 0.3561, 0.131], ["H", "2i", 0.3226, 0.7003, 0.023], ["H", "2i", 0.3303, 0.8427, 0.419], ["H", "2i", 0.3786, 0.6452, 0.7405], ["H", "2i", 0.3729, 0.029, 0.8455], ["H", "2i", 0.3777, 0.6559, 0.2643], ["H", "2i", 0.3818, 0.2731, 0.8379], ["H", "2i", 0.4177, 0.861, 0.0069], ["H", "2i", 0.3977, 0.0138, 0.6572], ["O", "2i", 0.3909, 0.221, 0.4639], ["N", "2i", 0.1866, 0.0858, 0.2145], ["N", "2i", 0.3576, 0.1113, 0.272]], "relaxed_in": "r²SCAN+rVV10", "starting_structure": "a measured one from the Crystallography Open Database"}, "ground_state": {"method": "r²SCAN+rVV10", "program": "dft", "energy_above_hull_meV_per_atom": 148, "band_gap_eV": 4.11, "magnetic_order": "none"}, "notes_on_the_results": {"notes": ["Spin–orbit coupling doesn't change the gap in r²SCAN on this structure, and so is taken not to change HSE06's.", "The remaining notes are on the crystal's structure and ground state.", "Its volume ends 6% smaller than in the measured structure from which it began. The calculation leaves out thermal and zero-point expansion."]}, "run_times": {"this_property": ["HSE06 single point with band energies (74 atoms, 12 k-points, bands at 6 k-points): 19 s on 16 vCPUs (AMD EPYC).", "r²SCAN single point, 2 runs (74 atoms): 9 s (18 k-points) and 15 s (84 k-points) on 16 vCPUs.", "r²SCAN single point with band energies, 3 runs (74 atoms, 18 k-points): from 12 s to 30 s (both of those: bands at 30 k-points) on 16 vCPUs, summing to 61 s.", "r²SCAN+SOC single point with band energies (74 atoms, 18 k-points, with a search for the band edges over many further k-points): 33 s on 16 vCPUs (Intel Xeon).", "Together these used 37 vCPU-minutes.", "Of these, the runs added for a study of the band edges with spin–orbit coupling (methods run: r²SCAN, r²SCAN+SOC) used 31 vCPU-minutes.", "A calculation may also rest on runs that weren't added for it."]}}